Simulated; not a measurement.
{"formula": "Ca6IrAu2", "space_group": "P2_1/c", "property": "Mössbauer parameters", "of": {"nucleus": "193Ir"}, "method": {"name": "r²SCAN", "program": "dft", "known_error": "These runs use's own PAW data, which differ from the ground state's."}, "notes": ["Spin–orbit coupling is left out, which can move the gradients at and beside Ir and Au. In our tests it moved some heavy elements' by next to nothing, and Bi's in Bi₂Se₃ by over half."], "structure": {"cell": {"a": 6.927, "b": 7.832, "c": 12.154, "beta": 124.48}, "sites": [["Ca", "4e", 0.0941, 0.1871, 0.4363], ["Ca", "4e", 0.2666, 0.6657, 0.4342], ["Ca", "4e", 0.3955, 0.0392, 0.251], ["Ir", "2a", 0, 0, 0], ["Au", "4e", 0.1928, 0.1178, 0.7402]], "relaxed_in": "r²SCAN", "starting_structure": "a calculated one from the Alexandria database"}, "values": {"sites": {"Ir": {"isomer_shift_mm_per_s": 3.24, "quadrupole_splitting_mm_per_s": 0.68, "Vzz_1e21_V_per_m2": 4.32, "asymmetry": 0.32, "Vzz_axis": "at 40° to its shortest bond (to Ca)"}}}, "ground_state": {"method": "r²SCAN", "program": "dft", "energy_above_hull_meV_per_atom": 56, "magnetic_order": "none"}, "notes_on_the_results": {"notes": ["The parameters are for atoms at rest. Velocities are for the γ ray of 73 keV. The splitting has the sign of eQVzz, for the ground level's tabulated quadrupole moment Q of +751 mb (Stone, IAEA, INDC(NDS)-0833, 2021).", "By Löwdin's projections in the DFT code, Ir's d orbitals hold 8.42 electrons, and dxy + dx²−y² − (dxz + dyz)/2 − dz² is 0.00, with z along the axis of Vzz. These counts move charge from anions to cations, so they compare only between sites with like neighbours, and to about 0.03 electron. A positive imbalance makes Vzz more positive, but uneven p orbitals, which aren't counted, often outweigh it.", "The isomer shift is against Ir metal, from the density at the nucleus by a straight line that is fitted to the measured shifts of 7 sites. So few sites make the known error itself unsure, and five of them are complex ions, which we calculated in salts of our own choice."]}, "run_times": {"this_property": ["r²SCAN single point with electric field gradients (18 atoms, 350 k-points): 1.7 min on 16 vCPUs (Intel Xeon).", "r²SCAN single point with electric field gradients on a coarser k-mesh as a check (18 atoms, 168 k-points): 78 s on 4 vCPUs (Intel Xeon).", "r²SCAN single point (18 atoms, 168 k-points): 45 s on 16 vCPUs (Intel Xeon).", "Together these used 44 vCPU-minutes."]}}